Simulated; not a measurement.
{"formula": "C11H6AgNO4", "space_group": "P-1", "property": "electric field gradients and quadrupole couplings", "method": {"name": "r²SCAN+rVV10", "program": "dft", "known_error": "In our tests on 74 crystals, 83 quadrupole couplings of various elements lay typically 10% from the measured ones, and within 25% four times in five, though small ones can be far off."}, "notes": ["The gradients are for atoms at rest. Vzz is the tensor's principal value of largest size. A coupling is the size of eQVzz/h, for the isotope's tabulated quadrupole moment Q (Stone, IAEA, INDC(NDS)-0833, 2021). A site's number counts its element's sites in the structure's order.", "Our tests had no ²H, and no ¹⁴N in a molecule. Where water or a CH₃, NH₃ or NH₄ group turns, a measured coupling is an average, and can be far smaller.", "The remaining notes are on the crystal's structure and ground state.", "r²SCAN+rVV10 puts Cu's and Ag's filled d levels too high, so such a compound's gap is typically 0.6 to 1.1 eV too narrow, and can close."], "caution": "Some of these results are doubtful; see the notes after them.", "structure": {"cell": {"a": 6.392, "b": 8.784, "c": 9.146, "alpha": 78.32, "beta": 73.16, "gamma": 67.46}, "sites": [["Ag", "2i", 0.1298, 0.3946, 0.2893], ["C", "2i", 0.0167, 0.7416, 0.3906], ["C", "2i", 0.1315, 0.7547, 0.2212], ["C", "2i", 0.1981, 0.0185, 0.2342], ["C", "2i", 0.2007, 0.8919, 0.1474], ["C", "2i", 0.2386, 0.6419, 0.9905], ["C", "2i", 0.2649, 0.5116, 0.9111], ["C", "2i", 0.2813, 0.9041, 0.9902], ["C", "2i", 0.3029, 0.7791, 0.907], ["C", "2i", 0.3474, 0.5192, 0.7542], ["C", "2i", 0.3889, 0.7832, 0.7456], ["C", "2i", 0.4095, 0.6556, 0.6706], ["O", "2i", 0.1208, 0.6205, 0.4726], ["O", "2i", 0.1789, 0.1488, 0.5671], ["O", "2i", 0.1869, 0.1588, 0.173], ["O", "2i", 0.2205, 0.9625, 0.3747], ["N", "2i", 0.1522, 0.6343, 0.1458], ["H", "2i", 0.206, 0.0511, 0.4387], ["H", "2i", 0.2194, 0.4061, 0.976], ["H", "2i", 0.3301, 1.0102, 0.9312], ["H", "2i", 0.3698, 0.4179, 0.6937], ["H", "2i", 0.4282, 0.8911, 0.6821], ["H", "2i", 0.4705, 0.6604, 0.5471]], "relaxed_in": "r²SCAN+rVV10", "starting_structure": "a measured one from the Crystallography Open Database"}, "values": {"sites": {"Ag": {"Vzz_1e21_V_per_m2": 11.5, "asymmetry": 0.86}, "C1": {"Vzz_1e21_V_per_m2": 3.57, "asymmetry": 0.14}, "C2": {"Vzz_1e21_V_per_m2": 3.04, "asymmetry": 0.46}, "C3": {"Vzz_1e21_V_per_m2": 3.46, "asymmetry": 0.74}, "C4": {"Vzz_1e21_V_per_m2": 1.7, "asymmetry": 0.73}, "C5": {"Vzz_1e21_V_per_m2": -2.54, "asymmetry": 0.95}, "C6": {"Vzz_1e21_V_per_m2": 2.74, "asymmetry": 0.32}, "C7": {"Vzz_1e21_V_per_m2": 4.02, "asymmetry": 0.08}, "C8": {"Vzz_1e21_V_per_m2": 2.64, "asymmetry": 0.12}, "C9": {"Vzz_1e21_V_per_m2": 3.48, "asymmetry": 0.11}, "C10": {"Vzz_1e21_V_per_m2": 3.3, "asymmetry": 0.29}, "C11": {"Vzz_1e21_V_per_m2": 3.51, "asymmetry": 0.16}, "O1": {"Vzz_1e21_V_per_m2": -11.1, "asymmetry": 0.51, "isotope": "17O", "quadrupole_coupling_size_MHz": 6.89, "highest_NQR_line_MHz": 1.97}, "O2": {"Vzz_1e21_V_per_m2": -12.0, "asymmetry": 0.64, "isotope": "17O", "quadrupole_coupling_size_MHz": 7.42, "highest_NQR_line_MHz": 2.09}, "O3": {"Vzz_1e21_V_per_m2": -13.2, "asymmetry": 0.33, "isotope": "17O", "quadrupole_coupling_size_MHz": 8.18, "highest_NQR_line_MHz": 2.4}, "O4": {"Vzz_1e21_V_per_m2": 12.5, "asymmetry": 0.18, "isotope": "17O", "quadrupole_coupling_size_MHz": 7.73, "highest_NQR_line_MHz": 2.3}, "N": {"Vzz_1e21_V_per_m2": -6.84, "asymmetry": 0.06, "Vzz_axis": "at 58° to its shortest bond (to C)", "isotope": "14N", "quadrupole_coupling_size_MHz": 3.38, "highest_NQR_line_MHz": 2.58}, "H1": {"Vzz_1e21_V_per_m2": 2.01, "asymmetry": 0.11, "isotope": "2H", "quadrupole_coupling_size_MHz": 0.139, "highest_NQR_line_MHz": 0.108}, "H2": {"Vzz_1e21_V_per_m2": 2.78, "asymmetry": 0.07, "isotope": "2H", "quadrupole_coupling_size_MHz": 0.192, "highest_NQR_line_MHz": 0.148}, "H3": {"Vzz_1e21_V_per_m2": 2.83, "asymmetry": 0.03, "isotope": "2H", "quadrupole_coupling_size_MHz": 0.195, "highest_NQR_line_MHz": 0.148}, "H4": {"Vzz_1e21_V_per_m2": 2.87, "asymmetry": 0.05, "isotope": "2H", "quadrupole_coupling_size_MHz": 0.198, "highest_NQR_line_MHz": 0.151}, "H5": {"Vzz_1e21_V_per_m2": 2.81, "asymmetry": 0.07, "isotope": "2H", "quadrupole_coupling_size_MHz": 0.195, "highest_NQR_line_MHz": 0.149}, "H6": {"Vzz_1e21_V_per_m2": 2.94, "asymmetry": 0.06, "isotope": "2H", "quadrupole_coupling_size_MHz": 0.203, "highest_NQR_line_MHz": 0.155}}}, "ground_state": {"method": "r²SCAN+rVV10", "program": "dft", "energy_above_hull_meV_per_atom": 232, "magnetic_order": "none"}, "notes_on_the_results": {"notes": ["By Löwdin's projections, N's p orbital along the axis of Vzz holds 1.57 electrons, and the two across it 1.19 each on average. These counts move charge from anions to cations, so they compare only between sites with like neighbours, and to about 0.03 electron. In our tests such counts followed large changes of a gradient, but not always those of about 10%.", "Where the asymmetry is near 1, Vzz's sign and axis say little."]}, "run_times": {"this_property": ["r²SCAN+rVV10 single point with electric field gradients (46 atoms, 96 k-points): 25 s on 16 vCPUs (AMD EPYC).", "r²SCAN+rVV10 single point (46 atoms, 96 k-points): 38 s on 16 vCPUs (AMD EPYC).", "Together these used 17 vCPU-minutes."]}}